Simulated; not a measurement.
{"step": "Mo(HI)N* → MoN* + HI*", "face": "β-Mo₂N(001)", "about": "Part of a network of reactions for the thermal atomic layer deposition of Mo2N on itself. The slab was cut from the crystal at rev-vdW-DF2's lattice (a = 4.244, c = 7.987 Å), and is 10.3 Å thick, with its lowest 67% of atoms held and Mo and N outermost. In rev-vdW-DF2 it had the lowest surface energy of 12 endings with the film's own formula, of 8 low-index faces that aren't polar, each in its smallest cell. In rev-vdW-DF2's tests of this slab with Cl, CO and an adatom, a finer k-mesh than the energies' moved an energy of adsorption by up to 0.03 eV (1.3%), a wider cell (where the site was the same) by 0.01 eV (0.4%), and more held layers by 0.01 eV (0.6%), where the percentages are of those energies' mean size. In rev-vdW-DF2 3.5% of the bulk crystal's phonon modes are imaginary, down to 125i cm⁻¹, so it may distort, though this slab didn't. By that functional's static energies this ending would take up more N wherever the film is stable, so a lone fragment here binds to a face that would probably be partly covered. Vibrations are taken on a rigid slab, so by the reduced mass the stretch of a bond to one of its N, other than H's, can be a quarter or more too low. The film is taken to be this form of the crystal, though it may grow in another, or be amorphous.", "method": "Plane-wave PAW DFT in our DFT code. rev-vdW-DF2 made the structures and vibrations, from starts that learned potentials proposed, and r²SCAN+rVV10, optB88-vdW and RPBE are single points on those structures. optB88-vdW is close kin to rev-vdW-DF2, so their agreement shows little, and RPBE has no dispersion, so it binds large fragments too weakly. A star marks what is adsorbed. Each fragment is alone in its cell on a clean face, where a film that grows is crowded and rough. Energies are electronic, with no zero-point energy unless they say so. The slab is Mo72N36, with its lowest 72 atoms held, in a cell of 1.08 nm² by 27.5 Å, with a dipole correction. Its k-mesh is 2×2 shifted for structures and 3×3 shifted for energies, which are extrapolated from a Gaussian smearing of 0.2 eV. Each energy had a search for lower electronic states. rev-vdW-DF2's also tested for a magnet, and the other methods have spin only where it found one. Wavenumbers are with the slab held still, so by the reduced mass the stretch of a bond to one of its atoms is too low, by up to about half where that atom is much the lighter. Reactants and products are each at their lowest found, and apart, from runs that aren't among those timed here. Atoms count as bonded within 1.22 times the sum of their covalent radii plus 0.1 Å, and hollows of different stacking aren't told apart.", "search": "The learned potential PET-MAD began 18 scans and 40 guesses with the bonds half made, and refined the lowest, which it also tried at 24 other places. Another learned potential climbed from 32 copies of the lowest tops. DFT tried 3 of the lowest paths, and a lower one may exist. Moves between sites and conformers are taken to be faster than the step. One calculator jumped between all these structures, which is the likely cause of any warning on its trajectory's energy.", "known_errors": ["Against 15 barriers of small molecules on Ru, Rh, Ir and NiAl, derived from measurements (three are those of functionals that match molecular beams, one of them RPBE), the mean absolute error was 0.41 eV (46% of the mean size) in rev-vdW-DF2, 0.50 (55%) in r²SCAN+rVV10, 0.35 (39%) in optB88-vdW and 0.16 (18%) in RPBE. On average rev-vdW-DF2 put the 7 from the gas 0.56 eV (77%) too low, the 5 splittings on the surface 0.29 eV (31%) too low and the 3 recombinations 0.28 eV (22%) too high. In rev-vdW-DF2, 29 differences between them of over 0.2 eV (0.87 on average) were 58% off, and 86% had the right sign. So rev-vdW-DF2 missed our pass mark (0.2 eV and 25%, with differences under 50% off and 85% right in sign). RPBE met it. Trends between faces are barely tested. No measured case had a halogen, a precursor or a large ligand, or was on Mo or a silicide.", "In all 26 whole reactions that were checked against tabulated enthalpies (of metal halides, carbonyls and RuO₄), all four methods put the way from the gaseous precursor to the film too far uphill, by a mean 1.6 to 1.9 eV a molecule (47% to 57% of the mean size). Their spread doesn't show this error, and how it's shared among the steps is unknown.", "A random 162 steps were searched again on PET-MAD alone, about three times as hard and from another seed. In rev-vdW-DF2 its top was over 0.1 eV lower (about 14% of a typical barrier) in 24, and that much higher in 11. Only 10 of the lower ones were converged saddles that lead to the products, and those were at most 0.5 eV lower.", "As a test of the program alone, VASP made r²SCAN+rVV10 single points on the same structures for 1099 steps of smaller fragments without spin. Its barriers differed from our DFT code's by a mean 0.004 eV (0.6% of their mean size), and by at most 0.03."], "outcome": "The top is a saddle that was converged on DFT's forces, with a negative curvature along its mode. DFT relaxations from its two sides gave the structures before and after it. Those could stop at 0.05 eV/Å, so either may be a shelf and no true minimum.", "top_above_the_reactants_eV": {"rev-vdW-DF2": 0.36, "r²SCAN+rVV10": 0.42, "optB88-vdW": 0.34, "RPBE": 0.46, "range": "0.12 eV, 30% of their mean size (0.08 eV without RPBE)"}, "reaction_energy_eV": {"rev-vdW-DF2": 0.21, "r²SCAN+rVV10": 0.31, "optB88-vdW": 0.22, "RPBE": 0.43, "range": "0.22 eV, 75% of their mean size (0.10 eV without RPBE)", "signs": "agree"}, "rates": {"about": "By transition-state theory, at kT/h over the highest in free energy of the top and the two sides, with no tunnelling, diffusion or count of equivalent paths. Where two fragments meet, a constant is per site, and is to be multiplied by both coverages. The adsorbate's atoms vibrate harmonically on a rigid slab, with imaginary modes and those under 50 cm⁻¹ raised to that, which understates the entropy of what is loosely bound.", "°C": [200, 300, 400], "forward": {"rev-vdW-DF2_zero_point_change_to_the_top_eV": -0.03, "rev-vdW-DF2_prefactor_over_the_top_at_300_°C_per_s": "4.3e+12", "log10_rate_constant_per_s": {"rev-vdW-DF2": [9.2, 9.8, 10.3], "r²SCAN+rVV10": [8.5, 9.2, 9.7], "optB88-vdW": [9.3, 9.9, 10.4], "RPBE": [8.1, 8.9, 9.5], "range": [1.2, 1.0, 0.9], "range_without_RPBE": [0.8, 0.7, 0.7]}}, "backward": {"rev-vdW-DF2_zero_point_change_to_the_top_eV": 0.0, "rev-vdW-DF2_prefactor_over_the_top_at_300_°C_per_s": "2.4e+12", "log10_rate_constant_per_s": {"rev-vdW-DF2": [10.8, 11.1, 11.3], "r²SCAN+rVV10": [11.2, 11.4, 11.6], "optB88-vdW": [11.1, 11.3, 11.5], "RPBE": [12.1, 12.1, 12.2], "range": [1.3, 1.0, 0.9], "range_without_RPBE": [0.4, 0.3, 0.3]}}}, "in_rev-vdW-DF2": {"apart": {"Mo(HI)N*": "Mo to 4 Mo; N to 2 Mo", "MoN*": "Mo to 4 Mo; N to 2 Mo", "HI*": "I to 2 Mo"}, "along_the_path": {"before": {"eV_against_the_top_on_the_structures_mesh": -0.35, "parting_Mo1–I2_Å": 2.78, "bonded": "Mo to 4 Mo; N to 2 Mo"}, "top": {"eV_against_the_top_on_the_structures_mesh": 0.0, "parting_Mo1–I2_Å": 3.29, "bonded": "Mo to 4 Mo; I to 2 Mo; N to 2 Mo"}, "after": {"eV_against_the_top_on_the_structures_mesh": -0.08, "parting_Mo1–I2_Å": 3.95, "bonded": "Mo to 4 Mo; I to 1 Mo; N to 2 Mo"}}, "at_the_top": {"bonds_to_the_slab_Å": {"Mo1–Mo(s)": [2.42, 2.54, 3.05, 3.19], "I2–Mo(s)": [3.18, 3.34], "N4–Mo(s)": [2.08, 2.11]}, "own_bonds_Å": {"Mo1–I2": 3.29, "I2–H3": 1.75, "Mo1–N4": 1.82}, "bader_charge_e": -0.65, "bader_charges_e": {"Mo1": 0.68, "I2": -0.05, "H3": -0.13, "N4": -1.15}, "work_function_eV": {"clean": 4.15, "with_it": 4.04}, "d_band_centre_of_the_bonded_atoms_when_clean_eV": -0.31, "largest_move_of_a_slab_atom_Å": 0.22, "wavenumbers_cm-1": "48i 25 61 119 132 180 250 306 336 432 727 1531", "structure_Å": "Mo1 0.00 0.00 1.49; I2 -2.87 -1.23 2.55; H3 -3.64 -1.14 4.11; N4 0.12 1.81 1.32; Mo(s) 1.53 2.24 -0.19; Mo(s) -1.38 -0.68 -0.38; Mo(s) 1.75 -0.68 -0.22; Mo(s) -1.25 2.21 -0.20; Mo(s) -4.28 -0.72 -0.25"}}, "run_times": ["a search for a fragment's poses with the learned potential PET-MAD (112 atoms): 658 s on 16 vCPUs (AMD EPYC).", "a search for a step's saddles with the learned potential PET-MAD (112 atoms): 946 s on 16 vCPUs (AMD EPYC).", "rev-vdW-DF2 search for a saddle and its ends in our DFT code, with the learned potential PET-MAD choosing the steps, 2 runs (112 atoms): 620 to 2,227 s each on 16 vCPUs (Intel Xeon).", "rev-vdW-DF2 relaxation of a slab in our DFT code (108 atoms): 56 s on 16 vCPUs (AMD EPYC).", "rev-vdW-DF2 single point on a slab in our DFT code, with a search for lower electronic states, 3 runs (108 to 112 atoms): 31 to 1,487 s each on 16 vCPUs (AMD EPYC, Intel Xeon).", "r²SCAN+rVV10 single point on a slab in our DFT code, with a search for lower electronic states, 2 runs (108 to 112 atoms): 227 to 283 s each on 16 vCPUs (AMD EPYC, Intel Xeon).", "optB88-vdW single point on a slab in our DFT code, with a search for lower electronic states, 2 runs (108 to 112 atoms): 95 to 103 s each on 16 vCPUs (Intel Xeon).", "RPBE single point on a slab in our DFT code, with a search for lower electronic states, 2 runs (108 to 112 atoms): 55 to 122 s each on 16 vCPUs (AMD EPYC, Intel Xeon).", "searches for saddles and their ends with a learned potential, and not DFT (112 atoms): 26 s on one shared H100.", "rev-vdW-DF2 force constants of an adsorbate by finite differences in our DFT code (112 atoms): 498 s on 16 vCPUs (Intel Xeon)."]}